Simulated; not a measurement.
{"material": "amorphous Si₆₂Ca₃₈ oxynitride with 43% N", "family": "silicate glasses and oxynitrides", "design": {"base": "Si", "second": "Ca", "second_percent": 38, "third": null, "third_percent": 0, "fourth": null, "fourth_percent": 0, "nitrogen": 43}, "nominal_atomic_percent": {"Ca": 16.29, "N": 24.57, "O": 32.57, "Si": 26.57}, "method": "One cell of this glass, which learned potentials quenched from the melt and DFT then relaxed. One cell's values scatter about the glass's. Springs kept the hot anions from pairing. So fast a quench leaves more disorder than a real glass has, and the composition may really crystallise or unmix. VASP then calculated the cells in r²SCAN+rVV10 at one k-point, without spin. A cell counts as relaxed if no force is over 0.15 eV/Å. A learned potential proposes how the ions follow a strain or a field, and directions in which it slides are pinned. That can leave one cell's modulus a fifth too high. The moduli are Voigt's averages, an upper bound. Neighbours are counted within 1.32 times the cation's usual distance to its three nearest anions, and their means are over the cations. The mean bond length averages each kind of bond's median. The formation energy is from the elements' crystals and molecules, whose runs had their own cutoff and k-meshes, with no correction. The electrons' responses are plain r²SCAN's. The spectrum is of independent electrons on a finer mesh, with the empty bands raised by HSE06's shift. Tauc's line is fitted where α is 30,000 to 200,000 per cm, and no gap is given where it ends well below the cells' lowest transitions. The index is at 633 nm, from ε∞ in a finite field, with that spectrum's dispersion.", "check_against_measurements": {"summary": "Against measurements on dense films and bulk glasses of oxides and oxynitrides, this method's mean error, and its root-mean-square error in a change, were: density 1% low and 5% (45 cases); Young's modulus 18% low and 21% (29 cases); index 1% high and 3% (34 cases); dielectric constant κ 3% low and 37% (76 cases); Tauc gap 13% low and 23% (31 cases, and 1 with no value). Over amorphous materials of all sorts, they were 1% high and 2% for 50 bond lengths, and 1% high and 13% for 53 coordination numbers. No formation energy or thermal conductivity was compared.", "properties": {"density": {"bar": "met", "least_change_taken_as_resolved": "12%"}, "Young's modulus": {"bar": "missed, with an error in a change of 21% (23% among films), against a bar of 11% and 64% for predicting no change", "least_change_taken_as_resolved": "26%"}, "refractive index": {"bar": "missed, with an error in a change of 4.1% among films, against a bar of 3.5% and 19% for predicting no change", "least_change_taken_as_resolved": "7%"}, "dielectric constant κ": {"bar": "missed, with an error in a change of 37% (45% among films), against a bar of 15% and 90% for predicting no change", "least_change_taken_as_resolved": "57%"}, "Tauc gap": {"bar": "missed, with an error in a change of 23%, against a bar of 9% and 39% for predicting no change", "least_change_taken_as_resolved": "26%"}, "mean bond length": {"bar": "missed, with an error in a change of 2.7% among films, against a bar of 2% and 22% for predicting no change", "least_change_taken_as_resolved": "4%"}, "mean coordination number": {"bar": "missed, with an error in a change of 13% (15% among films), against a bar of 10% and 69% for predicting no change", "least_change_taken_as_resolved": "17%"}}}, "atoms_in_the_cell": {"Ca": 16, "N": 24, "O": 32, "Si": 26}, "density_g_per_cm3": 2.888, "youngs_modulus_gpa": 102.174, "mean_coordination": 4.881, "mean_bond_length_angstrom": 2.08, "formation_energy_ev_per_atom": -2.306, "bulk_modulus_gpa": 71.183, "shear_modulus_gpa": 40.52, "failures": [], "structure_from_the_learned_potential": {"cubic_cell_side_angstrom": 10.861, "positions_angstrom": {"Ca": [[2.625, 4.079, 1.916], [4.634, 6.699, 3.374], [9.438, 8.304, 7.219], [5.827, 4.564, 0.422], [4.079, 4.58, 6.623], [9.109, 9.602, 10.356], [4.506, 8.46, 10.102], [1.937, 8.898, 1.471], [9.258, 2.467, 3.467], [1.966, 1.787, 6.67], [4.781, 0.908, 3.646], [1.07, 10.745, 9.317], [1.631, 9.284, 5.329], [8.354, 5.849, 5.325], [10.007, 9.352, 3.088], [6.566, 10.094, 7.993]], "N": [[9.625, 6.432, 2.695], [6.212, 7.016, 10.624], [9.773, 1.006, 10.073], [2.83, 1.626, 2.543], [6.983, 8.306, 5.673], [2.19, 7.491, 10.177], [8.431, 1.7, 5.695], [4.087, 7.193, 5.693], [0.992, 0.327, 0.777], [8.992, 0.294, 1.842], [10.096, 4.015, 5.447], [7.658, 4.354, 3.634], [10.015, 3.858, 9.705], [10.347, 2.749, 1.457], [1.168, 2.05, 8.804], [4.77, 4.405, 2.945], [5.795, 2.652, 4.976], [6.285, 5.902, 6.663], [5.551, 2.202, 10.361], [2.046, 8.327, 7.495], [0.04, 5.509, 0.483], [1.896, 4.649, 9.422], [3.704, 2.728, 8.244], [6.829, 6.694, 2.464]], "O": [[2.066, 3.923, 5.917], [0.998, 5.111, 3.794], [3.776, 5.432, 0.252], [1.212, 7.72, 3.396], [10.813, 8.892, 9.022], [8.92, 10.066, 5.083], [2.859, 0.529, 4.974], [8.713, 10.457, 7.577], [0.128, 6.433, 8.609], [0.164, 0.117, 6.325], [3.653, 0.191, 0.351], [10.689, 8.398, 1.121], [6.925, 10.131, 3.444], [0.871, 2.319, 4.285], [7.344, 9.126, 1.143], [6.34, 0.077, 5.721], [10.316, 7.116, 5.217], [8.325, 4.657, 1.06], [6.068, 0.585, 1.549], [4.988, 8.338, 7.695], [3.685, 6.244, 8.345], [8.87, 7.172, 0.015], [6.225, 1.759, 7.597], [5.746, 10.318, 9.988], [7.959, 5.77, 8.883], [7.984, 4.034, 6.996], [7.85, 8.36, 8.845], [0.945, 10.553, 3.516], [4.771, 8.285, 1.654], [9.794, 2.187, 7.62], [2.65, 2.602, 0.111], [5.927, 4.146, 8.696]], "Si": [[5.301, 2.59, 8.767], [7.289, 9.769, 4.984], [6.042, 3.862, 3.825], [5.273, 0.677, 0.056], [6.308, 7.771, 1.292], [6.707, 1.697, 6.008], [9.838, 4.063, 0.572], [10.38, 2.27, 9.152], [0.143, 6.57, 3.835], [7.421, 10.567, 1.922], [2.422, 3.002, 9.346], [0.292, 5.147, 9.636], [9.421, 0.324, 6.347], [0.813, 3.901, 4.934], [1.128, 7.786, 8.853], [5.71, 7.44, 6.343], [1.832, 1.029, 3.76], [8.054, 5.563, 2.469], [2.925, 5.954, 9.858], [2.431, 1.185, 0.969], [3.507, 7.546, 7.27], [10.258, 1.134, 0.848], [9.173, 3.092, 6.447], [6.996, 5.004, 7.845], [10.1, 6.902, 1.052], [7.643, 7.079, 9.799]]}}, "structure_relaxed_by_dft": {"cubic_cell_side_angstrom": 10.847, "positions_angstrom": {"Ca": [[2.61, 4.053, 1.912], [4.56, 6.669, 3.351], [9.436, 8.291, 7.221], [5.817, 4.57, 0.428], [4.069, 4.587, 6.63], [9.092, 9.596, 10.343], [4.48, 8.483, 10.1], [1.918, 8.898, 1.481], [9.253, 2.46, 3.456], [2.001, 1.776, 6.656], [4.778, 0.908, 3.66], [1.102, 10.723, 9.295], [1.633, 9.252, 5.318], [8.345, 5.853, 5.305], [9.988, 9.344, 3.09], [6.572, 10.085, 7.989]], "N": [[9.6, 6.425, 2.702], [6.186, 7.021, 10.611], [9.761, 1.0, 10.057], [2.825, 1.611, 2.53], [6.998, 8.276, 5.65], [2.176, 7.48, 10.176], [8.423, 1.692, 5.677], [4.073, 7.191, 5.686], [0.992, 0.319, 0.763], [8.982, 0.304, 1.843], [10.082, 4.016, 5.439], [7.643, 4.328, 3.627], [10.005, 3.848, 9.685], [10.347, 2.748, 1.458], [1.163, 2.052, 8.773], [4.742, 4.375, 2.962], [5.782, 2.642, 4.996], [6.274, 5.884, 6.613], [5.564, 2.221, 10.359], [2.059, 8.355, 7.512], [0.034, 5.507, 0.476], [1.897, 4.65, 9.395], [3.705, 2.711, 8.235], [6.787, 6.664, 2.46]], "O": [[2.074, 3.917, 5.911], [0.995, 5.093, 3.782], [3.763, 5.419, 0.271], [1.224, 7.695, 3.381], [10.794, 8.891, 9.019], [8.918, 10.048, 5.079], [2.863, 0.506, 4.957], [8.711, 10.437, 7.567], [0.128, 6.433, 8.584], [0.183, 0.112, 6.311], [3.654, 0.192, 0.32], [10.657, 8.397, 1.126], [6.914, 10.142, 3.451], [0.875, 2.306, 4.285], [7.333, 9.108, 1.167], [6.338, 0.066, 5.734], [10.326, 7.107, 5.222], [8.315, 4.649, 1.056], [6.05, 0.592, 1.558], [5.003, 8.343, 7.673], [3.694, 6.261, 8.352], [8.847, 7.163, 0.013], [6.233, 1.746, 7.607], [5.765, 10.315, 9.981], [7.933, 5.772, 8.854], [7.965, 4.021, 6.975], [7.84, 8.356, 8.83], [0.944, 10.526, 3.496], [4.747, 8.287, 1.66], [9.771, 2.166, 7.6], [2.643, 2.599, 0.104], [5.902, 4.153, 8.666]], "Si": [[5.303, 2.589, 8.761], [7.285, 9.752, 4.983], [6.025, 3.849, 3.841], [5.277, 0.691, 0.058], [6.284, 7.762, 1.3], [6.704, 1.689, 6.015], [9.832, 4.058, 0.565], [10.363, 2.258, 9.129], [0.144, 6.556, 3.828], [7.41, 10.561, 1.927], [2.415, 3.0, 9.325], [0.29, 5.143, 9.614], [9.424, 0.326, 6.34], [0.816, 3.89, 4.931], [1.127, 7.785, 8.85], [5.706, 7.432, 6.314], [1.831, 1.015, 3.749], [8.029, 5.55, 2.467], [2.919, 5.951, 9.858], [2.429, 1.176, 0.956], [3.511, 7.56, 7.266], [10.253, 1.135, 0.844], [9.159, 3.084, 6.433], [6.978, 5.002, 7.812], [10.076, 6.894, 1.051], [7.618, 7.074, 9.784]]}}, "run_times": ["melt and quench on the learned potential PET-MAD-S 1.6 (with VASP's single points, to correct its pressure), 6 runs (98 atoms): 6,535 to 7,642 s each on 4 vCPUs (AMD EPYC).", "r²SCAN+rVV10 relaxation in VASP, 6 runs (98 atoms): 278 to 332 s each on 16 vCPUs (AMD EPYC).", "r²SCAN response to a field in VASP, 4 runs (98 atoms): 1,429 to 2,884 s each on 16 vCPUs (AMD EPYC).", "r²SCAN+rVV10 force constants in VASP, 4 runs (98 atoms): 440 to 796 s each on 16 vCPUs (AMD EPYC, Intel Xeon).", "r²SCAN+rVV10 elastic constants in VASP, 6 runs (98 atoms): 662 to 1,001 s each on 16 vCPUs (AMD EPYC, Intel Xeon).", "HSE06 levels in VASP, 4 runs (98 atoms): 152 to 191 s each on 16 vCPUs (AMD EPYC, Intel Xeon).", "r²SCAN optical spectrum in VASP, 4 runs (98 atoms): 505 to 841 s each on 16 vCPUs (AMD EPYC)."]}